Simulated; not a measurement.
{"material": "amorphous SiO₂/largely crystalline HfO₂ with an oxide layer of 75% Ti and 25% Tc", "family": "dipole layers between amorphous silica and largely crystalline hafnia", "design": {"dopant": "Tc", "codopant": "Ti", "share": 75}, "added_cations_1e14_per_cm2": {"Tc": 1.81, "Ti": 5.44}, "method": "Learned potentials made this structure. NEP89 quenched the two films, and PET-MAD relaxed them, and then, with every mass set to 25 u, melted the middle of the stack at 5000 K, held it at 3200 K for 4.5 ps, cooled it to 1400 K in 9 ps and then to 100 K, and relaxed it. r²SCAN at 500 eV (PAW, Γ point, dipole correction) then relaxed it for up to 12 steps, towards 0.12 eV/Å. Atoms tagged 0 stayed where the potentials put them, and those tagged 2 moved as one body. The undoped stacks' and crystalline oxides' values were calculated beforehand in the DFT code, with the same PAW files. A threshold shift is the vacuum step of a blank, which is the same stack with a layer of HfO₂, less this stack's. In trials with Tc alone, no chain of bonds joined the silica to the hafnia in 8 of 11 cells. The shift of such a cell is that of two separate faces with the oxide between them, and not of a bonded gate stack.", "check_against_measurements": "This method missed its check: for six elements, differences between mean shifts were 0.32 V off, where 0.25 was allowed and predicting no change gives 0.44. That supports a large change's direction, and not its size. The other quantities are unchecked. No measured shift was compared for Tc. Measured with Ti alone, in other stacks: about +0.25 V for 1 nm of its oxide (Maeng et al., Applied Physics Letters 96, 082905, 2010).", "limits": "There is no silicon channel, gate metal or fixed charge, and the layer was put at the interface by hand. The potentials have no explicit long-range electrostatics. PET-MAD's energies favour large dipoles more than r²SCAN's do, so it probably exaggerates differences between layers. The slab's free faces can set its gap. The melt's height is fixed by an assumed volume for each oxide, which the added thickness mostly repeats.", "note": "This is one small glass. Its step scatters from glass to glass by 0.6 to 1.2 V, depending on the layer, so only the mean of many is a prediction. A state's shares are as the DFT code divides it among the atoms, and another division would give other shares.", "zero_of_the_shifts": "The blank only adds HfO₂ to HfO₂, which should shift nothing, yet its vacuum step lies 0.26 ± 0.05 V from that of the stack with no layer, for an unknown cause. So the zero of these shifts is unsure by about that much, and those from the blank were mostly more negative than the measured ones.", "threshold_shift_of_all_cells_V": {"mean": -0.349, "standard_error": 0.079, "cells": 114, "mean_from_the_stack_with_no_layer": -0.101}, "r2SCAN": {"vacuum_step_hafnia_less_silica_eV": -1.663, "slab_gap_eV": 2.051, "highest_filled_state_shares": {"O": 0.94, "Si": 0.0, "Hf": 0.05, "Ti": 0.01, "Tc": 0.0}, "lowest_empty_state_shares": {"O": 0.46, "Si": 0.0, "Hf": 0.01, "Ti": 0.06, "Tc": 0.47}, "threshold_shift_V": 0.079, "largest_force_left_eV_per_angstrom": 0.138, "dopants": {"Tc": {"effective_coordination_number": 3.95, "oxygen_bond_angstrom": 1.728, "share_of_its_oxygens_on_Si": 0.0, "share_of_its_oxygens_on_Hf": 0.33}, "Ti": {"effective_coordination_number": 4.31, "oxygen_bond_angstrom": 1.866, "share_of_its_oxygens_on_Si": 0.04, "share_of_its_oxygens_on_Hf": 0.74}}, "Si_O_Si_bridges": 47, "oxygens_on_one_Si": 2, "O_O_bonds": 0}, "structure_from_the_learned_potentials": {"cell_angstrom": [10.5, 10.5, 30.0], "elements": "O O Si O O O O Si O O O Si O O O Si O Si Si O O O O O O O Si O Si Si O O O Si O O Si O Si O Si O O O O Si O O Si O Si O O O O Si O O Si O O Si Si O O Si Si O Si Si O O O Hf O Hf O Hf Hf Hf Hf Hf O O O O O Hf O O O O O O O Hf O Hf O Hf O Hf O O Hf O Hf O Hf O O O Hf O O O O Hf O O O O O Hf O Hf Hf O O O Hf O Hf O O O O Hf O Hf O O O O O O Ti O Tc Ti O O O Ti O O O O Tc O Ti Ti O O O O Ti O O O O", "tags": "011101100111100111110100110110010101000001100110000011000111101100001101111222121222221211121211222122211122121111222122121211211211111122222121111111111111111111111111111", "positions_angstrom": [[8.967, 6.445, 8.33], [9.862, 10.456, 12.791], [2.114, 2.653, 11.598], [4.994, 6.82, 9.857], [9.405, 0.626, 8.216], [0.234, 5.351, 12.633], [9.238, 5.046, 10.457], [9.169, 3.607, 6.461], [5.308, 5.463, 5.502], [5.189, 2.566, 11.063], [7.687, 9.143, 12.645], [7.505, 7.663, 12.022], [3.537, 7.79, 11.817], [7.286, 8.563, 8.094], [1.901, 3.538, 7.743], [0.703, 0.334, 11.992], [9.669, 8.797, 9.261], [2.035, 4.378, 9.114], [9.564, 10.377, 9.62], [2.881, 9.417, 9.834], [4.008, 9.13, 7.582], [3.632, 4.691, 9.264], [6.119, 5.39, 7.935], [0.86, 5.498, 9.003], [7.79, 4.078, 17.452], [7.569, 1.361, 12.944], [3.455, 10.267, 8.578], [8.457, 6.502, 12.618], [3.226, 9.33, 11.419], [6.698, 5.622, 6.383], [3.082, 10.198, 5.421], [8.334, 0.219, 10.644], [2.336, 0.606, 7.754], [8.32, 0.086, 12.284], [7.866, 4.524, 6.036], [0.973, 1.883, 12.413], [9.377, 0.523, 6.589], [7.292, 7.122, 6.027], [1.704, 3.716, 6.14], [3.676, 7.601, 5.287], [1.979, 0.696, 6.159], [1.944, 9.827, 12.298], [5.979, 7.288, 12.34], [3.804, 6.419, 7.467], [4.608, 0.813, 9.101], [4.722, 3.657, 12.222], [4.532, 10.35, 11.608], [8.884, 2.026, 6.137], [8.414, 7.812, 9.004], [9.402, 3.874, 8.046], [4.685, 5.792, 8.658], [0.396, 0.261, 6.012], [1.569, 3.678, 10.496], [3.182, 3.284, 12.651], [2.661, 4.949, 5.577], [9.754, 5.168, 8.951], [0.123, 4.007, 5.779], [8.404, 3.831, 12.457], [7.411, 2.942, 13.379], [4.597, 5.195, 11.797], [7.71, 7.6, 10.427], [7.172, 8.71, 6.46], [9.223, 5.171, 12.063], [2.856, 1.532, 10.723], [8.358, 9.813, 6.091], [4.127, 9.036, 5.966], [3.829, 6.07, 5.884], [2.122, 2.226, 5.583], [4.749, 6.761, 11.465], [4.436, 1.198, 10.66], [5.762, 9.239, 5.794], [0.407, 0.303, 10.392], [7.18, 4.726, 20.926], [9.447, 3.181, 15.914], [0.548, 4.26, 21.169], [3.892, 9.364, 23.178], [0.39, 5.483, 24.658], [2.139, 1.528, 24.282], [7.324, 3.132, 19.284], [7.387, 4.12, 23.188], [3.902, 8.151, 19.18], [2.14, 6.78, 24.286], [9.13, 5.53, 22.707], [7.392, 7.928, 24.713], [9.128, 0.28, 22.695], [0.39, 7.926, 24.709], [3.783, 6.768, 20.69], [0.389, 4.117, 23.184], [7.391, 9.626, 20.867], [1.476, 1.338, 18.339], [7.388, 1.657, 20.798], [5.643, 8.25, 22.898], [8.8, 7.313, 19.805], [2.139, 5.529, 22.703], [0.327, 9.57, 21.089], [0.337, 8.111, 19.535], [7.387, 2.675, 24.711], [7.389, 9.366, 23.178], [9.136, 3.004, 22.895], [9.293, 5.593, 20.658], [9.139, 8.25, 22.894], [0.388, 9.365, 23.18], [7.384, 0.233, 24.653], [7.285, 6.982, 17.467], [7.383, 8.496, 18.855], [0.068, 5.4, 19.072], [9.135, 1.529, 24.281], [5.638, 3.003, 22.897], [2.077, 0.27, 20.585], [5.641, 5.532, 22.705], [9.072, 3.676, 19.996], [4.267, 7.354, 17.384], [0.337, 3.126, 19.297], [0.292, 3.777, 17.332], [3.891, 0.23, 24.651], [2.141, 3.0, 22.892], [0.39, 2.673, 24.704], [9.075, 0.504, 20.58], [5.637, 0.28, 22.693], [3.89, 7.925, 24.709], [6.026, 7.154, 19.816], [2.14, 8.25, 22.894], [9.397, 9.64, 19.024], [5.641, 6.779, 24.291], [5.516, 9.53, 19.005], [4.061, 3.159, 19.242], [5.638, 1.526, 24.281], [0.359, 9.793, 16.688], [5.594, 4.604, 18.898], [0.382, 0.232, 24.651], [5.619, 0.399, 20.483], [5.702, 1.913, 19.007], [2.062, 5.604, 20.551], [2.217, 8.065, 15.617], [0.441, 3.592, 14.679], [0.402, 1.545, 20.613], [7.386, 5.483, 24.669], [9.138, 6.78, 24.29], [3.886, 2.672, 24.711], [3.89, 4.117, 23.185], [2.137, 0.278, 22.698], [0.513, 6.872, 21.093], [3.89, 5.482, 24.66], [3.911, 9.623, 21.056], [2.677, 5.188, 16.903], [0.428, 6.069, 15.646], [1.174, 5.138, 14.183], [4.039, 4.303, 21.002], [2.575, 1.184, 16.932], [5.488, 5.718, 20.699], [2.216, 3.957, 19.227], [3.442, 10.245, 17.016], [2.878, 5.797, 14.331], [3.777, 6.219, 15.958], [3.678, 2.512, 17.212], [9.433, 1.279, 15.935], [7.655, 9.791, 17.22], [2.113, 9.282, 19.232], [0.548, 8.218, 15.913], [7.804, 3.284, 14.878], [9.123, 0.206, 17.364], [0.986, 5.601, 17.471], [1.916, 1.32, 15.406], [5.384, 5.342, 15.901], [3.644, 1.561, 20.365], [2.018, 6.845, 18.865], [6.5, 5.431, 17.311], [5.856, 3.422, 13.317], [8.922, 1.649, 18.627], [10.457, 7.452, 17.493], [10.11, 8.308, 14.539]]}, "structure_after_r2SCAN": {"cell_angstrom": [10.5, 10.5, 30.0], "elements": "O O Si O O O O Si O O O Si O O O Si O Si Si O O O O O O O Si O Si Si O O O Si O O Si O Si O Si O O O O Si O O Si O Si O O O O Si O O Si O O Si Si O O Si Si O Si Si O O O Hf O Hf O Hf Hf Hf Hf Hf O O O O O Hf O O O O O O O Hf O Hf O Hf O Hf O O Hf O Hf O Hf O O O Hf O O O O Hf O O O O O Hf O Hf Hf O O O Hf O Hf O O O O Hf O Hf O O O O O O Ti O Tc Ti O O O Ti O O O O Tc O Ti Ti O O O O Ti O O O O", "tags": "011101100111100111110100110110010101000001100110000011000111101100001101111222121222221211121211222122211122121111222122121211211211111122222121111111111111111111111111111", "positions_angstrom": [[8.967, 6.445, 8.33], [9.87, 10.44, 12.815], [2.121, 2.652, 11.588], [5.014, 6.774, 9.889], [9.405, 0.626, 8.216], [0.057, 4.77, 13.005], [9.345, 4.938, 10.506], [9.169, 3.607, 6.461], [5.308, 5.463, 5.502], [5.202, 2.562, 11.093], [7.776, 9.015, 12.654], [7.577, 7.542, 12.021], [3.596, 7.79, 11.837], [7.286, 8.563, 8.094], [1.901, 3.538, 7.743], [0.71, 0.321, 12.007], [9.675, 8.79, 9.256], [2.032, 4.379, 9.116], [9.569, 10.369, 9.618], [2.888, 9.41, 9.837], [4.008, 9.13, 7.582], [3.628, 4.696, 9.267], [6.119, 5.39, 7.935], [0.86, 5.498, 9.003], [7.437, 2.702, 17.823], [7.492, 1.208, 12.95], [3.455, 10.267, 8.578], [8.553, 6.382, 12.578], [3.243, 9.322, 11.42], [6.698, 5.622, 6.383], [3.082, 10.198, 5.421], [8.333, 0.157, 10.653], [2.336, 0.606, 7.754], [8.326, -0.013, 12.286], [7.866, 4.524, 6.036], [0.991, 1.874, 12.42], [9.377, 0.523, 6.589], [7.292, 7.122, 6.027], [1.704, 3.716, 6.14], [3.676, 7.601, 5.287], [1.979, 0.696, 6.159], [1.955, 9.815, 12.294], [6.05, 7.178, 12.352], [3.804, 6.419, 7.467], [4.608, 0.813, 9.101], [4.723, 3.612, 12.284], [4.529, 10.362, 11.605], [8.884, 2.026, 6.137], [8.414, 7.812, 9.004], [9.402, 3.874, 8.046], [4.685, 5.792, 8.658], [0.396, 0.261, 6.012], [1.576, 3.703, 10.517], [3.188, 3.214, 12.667], [2.661, 4.949, 5.577], [9.754, 5.168, 8.951], [0.123, 4.007, 5.779], [8.189, 3.72, 12.448], [7.34, 2.77, 13.444], [4.584, 5.166, 11.895], [7.733, 7.538, 10.422], [7.172, 8.71, 6.46], [9.191, 4.95, 12.123], [2.856, 1.548, 10.692], [8.358, 9.813, 6.091], [4.127, 9.036, 5.966], [3.829, 6.07, 5.884], [2.122, 2.226, 5.583], [4.78, 6.72, 11.497], [4.437, 1.207, 10.657], [5.762, 9.239, 5.794], [0.397, 0.306, 10.411], [7.018, 3.355, 21.598], [9.027, 2.218, 16.33], [0.265, 2.997, 21.72], [3.695, 8.085, 23.773], [0.194, 4.204, 25.253], [1.942, 0.249, 24.876], [7.122, 1.831, 19.931], [7.191, 2.841, 23.783], [3.601, 6.969, 19.784], [1.944, 5.501, 24.881], [8.934, 4.252, 23.301], [7.196, 6.649, 25.308], [8.931, -0.999, 23.29], [0.193, 6.647, 25.304], [3.652, 5.476, 21.216], [0.193, 2.838, 23.778], [7.205, 8.39, 21.442], [1.03, 0.396, 18.41], [7.232, 0.443, 21.435], [5.446, 6.971, 23.492], [8.671, 6.094, 20.348], [1.942, 4.25, 23.298], [0.112, 8.35, 21.677], [0.143, 6.919, 20.106], [7.191, 1.396, 25.306], [7.193, 8.087, 23.773], [8.94, 1.725, 23.489], [9.109, 4.39, 21.253], [8.942, 6.971, 23.489], [0.192, 8.086, 23.775], [7.188, -1.046, 25.247], [7.047, 5.662, 18.075], [7.2, 7.224, 19.412], [0.053, 4.297, 19.7], [8.939, 0.251, 24.875], [5.441, 1.725, 23.492], [1.868, -0.946, 21.23], [5.444, 4.253, 23.3], [8.85, 2.732, 20.155], [3.932, 6.275, 17.909], [0.123, 1.969, 19.727], [-0.166, 2.815, 17.785], [3.695, -1.049, 25.246], [1.945, 1.722, 23.486], [0.193, 1.394, 25.299], [8.897, -0.764, 21.137], [5.44, -0.998, 23.288], [3.694, 6.646, 25.304], [6.003, 5.848, 20.522], [1.943, 6.972, 23.489], [9.164, 8.437, 19.557], [5.445, 5.5, 24.886], [5.331, 8.232, 19.618], [3.863, 1.912, 19.867], [5.441, 0.247, 24.876], [-0.138, 8.7, 17.116], [5.44, 3.342, 19.509], [0.185, -1.046, 25.246], [5.43, -0.896, 21.079], [5.481, 0.631, 19.647], [1.838, 4.38, 21.128], [1.773, 7.218, 15.868], [0.142, 2.692, 15.128], [0.239, 0.317, 20.983], [7.19, 4.204, 25.263], [8.942, 5.502, 24.885], [3.69, 1.394, 25.306], [3.693, 2.838, 23.78], [1.94, -1.001, 23.293], [0.315, 5.661, 21.711], [3.693, 4.204, 25.255], [3.706, 8.344, 21.64], [2.302, 4.116, 17.499], [0.059, 5.136, 16.092], [0.834, 4.22, 14.592], [3.846, 3.02, 21.607], [2.363, 0.25, 17.258], [5.326, 4.45, 21.312], [2.016, 2.695, 19.798], [3.075, 9.24, 17.408], [2.545, 4.833, 14.965], [3.504, 5.075, 16.564], [3.519, 1.462, 17.792], [8.828, 0.318, 16.503], [7.387, 8.551, 17.784], [1.899, 8.22, 19.756], [0.145, 7.155, 16.291], [7.816, 2.918, 14.964], [8.774, -0.912, 17.872], [0.628, 4.554, 17.964], [1.892, 0.473, 15.672], [5.026, 4.087, 16.546], [3.401, 0.307, 20.943], [1.866, 5.772, 19.562], [6.25, 4.105, 17.869], [5.796, 3.306, 13.435], [8.635, 0.414, 19.279], [10.336, 6.376, 18.048], [9.664, 7.303, 14.95]]}, "run_times": ["melt and quench of 2 cells with the learned potential PET-MAD, 64 runs (171 atoms): 2,274 to 5,690 s each on 4 vCPUs (AMD EPYC, Intel Xeon).", "r²SCAN relaxation, 128 runs (171 atoms): 137 to 883 s each on 16 vCPUs (AMD EPYC, Intel Xeon).", "HSE06 single point, 3 runs (171 atoms): 1,009 to 1,162 s each on 16 vCPUs (AMD EPYC)."]}